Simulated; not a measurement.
{"formula": "PbIn2ThTe4", "space_group": "P2/m", "property": "relaxed structure and formation energy", "method": {"name": "r²SCAN+rVV10", "program": "our DFT code"}, "notes": ["A learned potential took the relaxation's first steps, and DFT finished it. No distortion of lower symmetry was looked for, except any that an order of spins or orbitals brings, so the crystal may be unstable against one.", "The values with spin–orbit coupling rest on a further run, with no atom moved. All the others leave it out. In our tests on ThN and ThTe, the coupling raised the formation energy by 0.01 eV per atom in our DFT code, but by 0.06 and 0.03 in VASP.", "The hull is built from a list of measured and predicted phases of these elements, in the same method. Most of those were relaxed by a learned potential and then loosely by DFT, which in a few left the potential's cell as it was.", "In our tests the cohesive energies of Th to Cm missed by up to 1 eV per atom.", "Without spin–orbit coupling, which lowers free atoms of Tl, Pb, Bi and Po, the cohesive energy is too high.", "A label such as In1 counts that element's sites, in the structure's order.", "The formation energy is relative to fcc Pb, fcc In, fcc Th and trigonal Te.", "Our list of phases has no other structure of this formula, so none was compared.", "Thorium has no stable isotope, so this crystal is radioactive.", "Its two gaps alone don't show whether spin–orbit coupling has inverted the bands.", "Without spin–orbit coupling, the gap in r²SCAN+rVV10 of a compound of Pb, Bi or Po can be far wider than the real one, as it is in PbTe and Bi₂Te₃.", "With spin–orbit coupling a gap in r²SCAN+rVV10 is usually too narrow, unless the bands are inverted, so it needn't be nearer the real one than the gap without."], "caution": "Some of these results are doubtful; see the notes after them.", "values": {"formation_energy_eV_per_atom": -0.716, "energy_above_hull_meV_per_atom": 50, "cohesive_energy_eV_per_atom": 3.81, "band_gap_eV": 0.5, "gap_is_direct": false, "least_direct_gap_eV": 0.53, "density_g_per_cm3": 6.93, "volume_Å3_per_atom": 35.31, "magnetic_order": "none", "formation_energy_with_spin_orbit_eV_per_atom": -0.688, "band_gap_with_spin_orbit_eV": 0.27, "least_direct_gap_with_spin_orbit_eV": 0.49, "dimensions_of_bonding": 3, "is_polar": false, "nearest_neighbours_Å": {"Th–Te": 3.11, "Pb–Te": 3.26, "In–Te": 3.3}, "neighbours": {"Pb": "6 Te at 3.26 Å [PbTe₆ octahedron]", "In1": "6 Te (4 at 3.42 and 2 at 3.43 Å) [InTe₆ octahedron, angles 83 to 97°]", "In2": "6 Te (2 at 3.30 and 4 at 3.33 Å) [InTe₆ octahedron, angles 83 to 97°]", "Th": "6 Te (2 at 3.11 and 4 at 3.16 Å) [ThTe₆ octahedron]", "Te1": "2 Th at 3.16 Å, 1 Pb at 3.26 Å and 3 In (1 at 3.30 and 2 at 3.42 Å)", "Te2": "1 Th at 3.11 Å, 2 Pb at 3.26 Å and 3 In (2 at 3.33 and 1 at 3.43 Å)"}, "lowest_mixture_of_other_formulas": [{"formula": "ThTe2", "space_group": "Pnma", "share_of_atoms": 0.375, "formation_energy_eV_per_atom": -1.425, "structure_is_by_analogy": true}, {"formula": "In4Te3", "space_group": "Pnnm", "share_of_atoms": 0.292, "formation_energy_eV_per_atom": -0.377, "structure_is_from": "the Materials Project"}, {"formula": "PbTe", "space_group": "Fm-3m", "share_of_atoms": 0.25, "formation_energy_eV_per_atom": -0.489, "structure_is_from": "the Materials Project"}, {"formula": "In", "share_of_atoms": 0.083}], "energy_above_that_mixture_meV_per_atom": 50}, "structure": {"cell": {"a": 7.878, "b": 4.546, "c": 8.297, "beta": 108.07}, "sites": [["Pb", "1a", 0, 0, 0], ["In", "1f", 0, 0.5, 0.5], ["In", "1g", 0.5, 0, 0.5], ["Th", "1e", 0.5, 0.5, 0], ["Te", "2m", 0.2674, 0, 0.7694], ["Te", "2n", 0.2582, 0.5, 0.234]], "relaxed_in": "r²SCAN+rVV10", "before_relaxation": {"source": "a calculated one from the Alexandria database", "space_group": "P2/m", "cell": {"a": 7.965, "b": 4.592, "c": 8.399, "beta": 108.04}, "sites": [["Pb", "1a", 0, 0, 0], ["In", "1f", 0, 0.5, 0.5], ["In", "1g", 0.5, 0, 0.5], ["Th", "1e", 0.5, 0.5, 0], ["Te", "2m", 0.2701, 0, 0.7735], ["Te", "2n", 0.2588, 0.5, 0.2306]]}}, "notes_on_the_results": {"notes": ["With a gap as narrow as this crystal's, r²SCAN+rVV10 can put the wrong valley lowest, as it does in Ge.", "Through its 6 Te, Pb shares edges with 2 Pb, 6 In and 4 Th, and corners with 6 In. Through its 6 Te, In1 shares edges with 4 Pb, 6 In and 2 Th, and corners with 6 Th. Through its 6 Te, In2 shares edges with 2 Pb, 6 In and 4 Th, and corners with 6 Pb. Through its 6 Te, Th shares edges with 4 Pb, 6 In and 2 Th, and corners with 6 In.", "No moments survive from a start with parallel spins.", "The band gap is indirect, from the zone-boundary point k = (0.5, 0, −0.5) to Γ. The least direct gap lies at the zone-boundary point k = (0.5, 0, −0.5). Here k is in the reciprocal axes of the conventional cell."], "on_the_method": {"known_error": "On compounds with a large volume per atom in our tests, it missed measured formation enthalpies by 0.06 eV per atom and volumes by 1.7% on average. Its competing phases and elements may have used any of our builds. Put on one zero, their energies agreed within 0.13 meV per atom in nine of ten, but about one magnetic run in fifty ended in another state."}}, "run_times": {"relaxation_and_ground_state": ["The learned potential PET-MAD, first guess at the structure, which DFT may not use (8 atoms): 8 s on 4 vCPUs (AMD EPYC).", "Our DFT code, r²SCAN+rVV10 single point, 3 runs (8 atoms): from 15 s (48 k-points) to 27 s (128 k-points) on 4 vCPUs (Intel Xeon), summing to 60 s.", "Our DFT code, r²SCAN+rVV10 relaxation, 2 runs (8 atoms): 16 s (140 k-points, 4 steps) and 21 s (72 k-points, 7 steps) on 16 vCPUs (Intel Xeon).", "Our DFT code, r²SCAN+rVV10 single point with band energies (8 atoms, 80 k-points, bands at 137 k-points): 13 s on 16 vCPUs (Intel Xeon).", "Our DFT code, r²SCAN+rVV10 single point with band energies (8 atoms, 80 k-points, bands at 30 k-points): 25 s on 4 vCPUs (Intel Xeon).", "Our DFT code, r²SCAN+rVV10+SOC single point with band energies, 2 runs (8 atoms, 48 k-points): 13 s (with a search for the band edges over many further k-points) and 15 s (bands at 13 k-points) on 16 vCPUs (Intel Xeon).", "Together these used 27 vCPU-minutes."]}}